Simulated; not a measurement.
{"formula": "GaAlSeS", "space_group": "P3m1", "property": "one free layer's structure and bands, and the energy to peel it off the crystal", "method": {"name": "r²SCAN+rVV10", "program": "dft", "known_error": "In our tests its exfoliation energies lay within the wide scatter of measurements for three crystals and 35% under the one measurement for a fourth, the gaps of 11 monolayers were on average a fifth narrower than tunnelling spectra give on a substrate (which itself narrows them), and the ionisation energies of three dichalcogenides were within 0.15 eV of the usual values on a substrate, so that with the narrow gaps their affinities came out 0.4 to 0.6 eV too large, while wide-gap BN's ionisation energy was 1.5 eV too small."}, "notes": ["A layer's two faces differ, and the crystal's layers all point one way, so the free layer's energy includes that of the field across it, which the crystal lacks.", "The layer is polar, so its ionisation energies and affinities are for its lower face and then its upper one, by the heights in its structure.", "The layer's values leave out spin–orbit coupling.", "The shortest contact between the crystal's layers is Se–S.", "The layer was relaxed with about 14 Å of vacuum between its images, keeping its symmetry, and wasn't tested for distortions or unstable vibrations. Its cell is converged to about 0.3% by its stress, with any steps made between relaxations in fixed cells.", "The space group and the ground state are the bulk crystal's, as are the sizes of the errors in the later notes, though their warnings about the method hold for the layer too.", "The remaining notes are on the crystal's structure and ground state.", "The gap in r²SCAN+rVV10 is typically 20 to 30% too narrow, by our tests."], "caution": "Some of these results are doubtful; see the notes after them.", "structure": {"free_layer": {"layer_group_in_its_standard_setting": "p3m1", "cell": {"a": 3.667, "b": 3.667, "gamma": 120.0}, "columns": ["element", "x", "y", "height_Å"], "atoms": [["Ga", 0.0, 0.0, -1.133], ["Al", 0.0, 0.0, 1.346], ["Se", 0.6667, 0.3333, -2.337], ["S", 0.3333, 0.6667, 2.337]], "relaxed_in": "r²SCAN+rVV10"}, "bulk_crystal": {"cell": {"a": 3.673, "c": 7.95}, "sites": [["Ga", "1a", 0, 0, 0], ["Al", "1a", 0, 0, 0.312], ["Se", "1b", "1/3", "2/3", 0.848], ["S", "1c", "2/3", "1/3", 0.4346]], "relaxed_in": "r²SCAN+rVV10", "starting_structure": "a calculated one from the Alexandria database"}}, "values": {"exfoliation_energy_meV_per_Å2": 14.9, "exfoliation_energy_meV_per_atom": 44, "exfoliation_energy_from_a_better_stacking_meV_per_Å2": 15.8, "layer_band_gap_eV": 2.39, "layer_gap_is_direct": false, "layer_least_direct_gap_eV": 3.07, "layer_valence_top_at": "Γ", "layer_conduction_bottom_at": "M", "layer_ionisation_energy_eV": [6.38, 5.75], "layer_electron_affinity_eV": [3.99, 3.35], "layer_step_in_vacuum_level_eV": 0.64, "layer_magnetic_order": "none", "layer_thickness_between_outermost_nuclei_Å": 4.67, "layer_strain_when_freed_percent": -0.2, "layer_spacing_in_the_crystal_Å": 7.95, "shortest_contact_between_layers_Å": 3.91}, "ground_state": {"method": "r²SCAN+rVV10", "program": "dft", "energy_above_hull_meV_per_atom": 67, "magnetic_order": "none"}, "notes_on_the_results": {"notes": ["By an estimate from runs of rigid layers, the crystal would gain 0.8 meV/Å² by sliding its layers to another stacking.", "Where the edges lie is less sure than the gap, since other valleys may come close.", "The layer's gap in HSE06 isn't given, since that is set up only for a layer with a gap of its own whose two faces' vacuum levels differ by under 0.5 eV."]}, "run_times": {"this_property": ["r²SCAN+rVV10 single point, 7 runs (4 atoms): from 5 s to 9 s (both of those: 144 k-points) on 4 vCPUs (AMD EPYC), summing to 49 s.", "r²SCAN+rVV10 relaxation in a fixed cell, 3 runs (4 atoms, 36 k-points, cell with vacuum): from 8 s (4 steps) to 9 s (5 steps) on 4 vCPUs (AMD EPYC), summing to 25 s.", "r²SCAN+rVV10 single point with band energies, 2 runs (4 atoms, 36 k-points, cell with vacuum): 9 s (bands at 16 k-points) and 11 s (bands at 38 k-points) on 4 vCPUs (AMD EPYC).", "Together these used 6.3 vCPU-minutes."]}}